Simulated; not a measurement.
{"formula": "GaAs3O9", "space_group": "Cc", "property": "Pockels effect", "method": {"name": "r²SCAN perturbation theory for χ⁽²⁾, the Raman tensors, the Born charges and the vibrations at Γ, in a clamped cell at 0 K and at low optical frequency", "program": "The DFT code, with our own scripts for combining those by Veithen, Gonze and Ghosez's formula", "known_error": "In our tests on ten bulk crystals with gaps over 1.5 eV in r²SCAN, a main entry was typically 16% from the measured one and 0.6 to 1.3 times it, but three or four times off against films of AlN and GaN, and other entries were rougher."}, "notes": ["r is in Voigt's notation, with x along a, y along b and z normal to both. Symmetry gives the entries that aren't listed, and all change sign in the inverted crystal.", "Each largest value is over all polarisations of the light and directions of the field. The field's sense, which isn't given, is the one that makes r positive, and its parts' signs follow that.", "A field E changes the refractive index n by −n³rE/2.", "The electrons' and the ions' parts are given for the six largest entries only.", "The remaining notes are on the crystal's structure and ground state.", "The gap in r²SCAN is typically 20 to 30% too narrow, by our tests."], "values": {"largest_r_pm_per_V": 1.22, "largest_n3r_pm_per_V": 6.79, "largest_n3r_over_the_permittivity_along_the_field_pm_per_V": 0.97, "of_the_largest_r": {"light_polarised": "at θ = 64° from z and φ = 94° from x", "field": "at θ = 47° from z and φ = 87° from x", "electrons_part_pm_per_V": 0.83, "ions_part_pm_per_V": 0.4, "clamped_permittivity_along_the_field": 7.45, "vibrations_that_give_most": [{"frequency_cm-1": 223, "part_pm_per_V": 0.36, "kinetic_energy": "59% on O and 31% on Ga"}]}, "of_the_largest_n3r_over_the_permittivity": {"light_polarised": "along b", "field": "at θ = 4° from z and φ = 0° from x", "refractive_index": 1.772, "r_pm_per_V": 1.19, "electrons_part_pm_per_V": 0.78, "ions_part_pm_per_V": 0.41, "clamped_permittivity_along_the_field": 6.84, "vibrations_that_give_most": [{"frequency_cm-1": 335, "part_pm_per_V": 0.58, "kinetic_energy": "81% on O and 19% on As"}, {"frequency_cm-1": 223, "part_pm_per_V": 0.57, "kinetic_energy": "59% on O and 31% on Ga"}]}, "r_pm_per_V": {"r23": 1.19, "r42": 1.12, "r11": 0.91, "r33": -0.62, "r13": -0.57, "r51": -0.36, "r53": -0.2, "r31": -0.19, "r21": 0.07, "r62": -0.05}, "electrons_parts_pm_per_V": {"r23": 0.78, "r42": 0.8, "r11": 0.51, "r33": -0.5, "r13": -0.29, "r51": -0.29}, "ions_parts_pm_per_V": {"r23": 0.41, "r42": 0.32, "r11": 0.4, "r33": -0.12, "r13": -0.28, "r51": -0.07}, "refractive_indices_for_light_polarised": {"at θ = 18° from z and φ = 0° from x": 1.755, "along b": 1.772, "at θ = 72° from z and φ = 180° from x": 1.777}}, "structure": {"cell": {"a": 13.481, "b": 6.665, "c": 9.672, "beta": 126.99}, "sites": [["Ga", "4a", 0, 0.2343, 0], ["As", "4a", 0.1295, 0.104, 0.8167], ["As", "4a", 0.2393, 0.4605, 0.7281], ["As", "4a", 0.3694, 0.0806, 0.6803], ["O", "4a", 0.0122, 0.1046, 0.8276], ["O", "4a", 0.1217, 0.0455, 0.1757], ["O", "4a", 0.1427, 0.3471, 0.7668], ["O", "4a", 0.1495, 0.3823, 0.0697], ["O", "4a", 0.2655, 0.2755, 0.6255], ["O", "4a", 0.2779, 0.0851, 0.0107], ["O", "4a", 0.3628, 0.4584, 0.4154], ["O", "4a", 0.404, 0.0309, 0.3562], ["O", "4a", 0.4819, 0.166, 0.6757]], "relaxed_in": "r²SCAN", "starting_structure": "a calculated one from the Alexandria database"}, "ground_state": {"method": "r²SCAN", "program": "dft", "energy_above_hull_meV_per_atom": 34, "magnetic_order": "none"}, "notes_on_the_results": {"notes": ["The electrons' response keeps r²SCAN's own gap, which is about 3.4 eV on its k-mesh, though a mesh can miss the band edges. The cell is clamped, as above its acoustic resonances, so the part that a piezoelectric strain adds is left out.", "The product n³r is largest for about the same light and field as r."]}, "run_times": {"this_property": ["r²SCAN DFPT Raman tensors and χ⁽²⁾ with their ground state (26 atoms, 18 k-points, 48-point k-mesh for the density and further k-points of its own for the field's response): 5.8 min on 16 vCPUs (Intel Xeon).", "r²SCAN DFPT Γ-point phonons, permittivity and Born charges with their ground state (26 atoms, 36 k-points, further k-points of its own for the field's response): 3.5 min on 16 vCPUs (Intel Xeon).", "Together these used 2.5 vCPU-hours."]}}